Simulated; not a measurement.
{"formula": "CsLiF2", "space_group": "C2/c", "property": "Seebeck coefficient against doping and temperature", "of": {"carriers": "electrons"}, "method": {"name": "Boltzmann equation at a constant relaxation time, on HSE06's bands with spin–orbit coupling, as our own script fitted them to its levels and r²SCAN's", "program": "The DFT code and BoltzTraP2 26.3.1", "known_error": "In our only tests with gaps over 1 eV in r²SCAN, on three oxides and TiCoSb, whose gaps reach 2.2 eV, it fell short of all 14 measured coefficients, typically by a third. Our checks add no k-points between the lines that a note describes, so a value can occasionally be off by several times what they show, above all where many bands cross near an edge, as in a supercell."}, "notes": ["Each mass is that of one parabolic band with as many electrons and the same conductivity or Seebeck coefficient.", "The values without an axis are for grains of all orientations side by side. In so low a symmetry the axes are the conductivity's principal ones, which are found anew at each doping and temperature.", "While one sign of carrier conducts, the coefficient depends on how the relaxation time changes with energy, and not on its length. The second set of values has scattering in proportion to the density of states, which in doped crystals missed measurements by more, nearly always falling short, and sometimes had the wrong sign.", "The highest power factor is sought among the dopings of 10¹⁷ to 10²¹ per cm³ that give the coefficient the carriers' own sign, and leave the Fermi level within 0.5 eV of the gap.", "Doping only moves the Fermi level in the static crystal's bands, which is crude at 10²¹ per cm³. Phonon drag and polarons are left out, and whether the crystal can be so doped or so heated isn't calculated.", "The remaining notes are on the crystal's structure and ground state.", "The gap of a halide in r²SCAN is typically 25 to 35% too narrow, by our tests."], "caution": "Some of these results are doubtful; see the notes after them.", "values": {"net_doping_per_cm3": [1e+18, 1e+19, 1e+20, 1e+21], "seebeck_coefficient_microvolt_per_K": {"300 K": [-403, -212, -67, null], "600 K": [-493, -298, -124, null], "900 K": [-548, -351, -168, null]}, "seebeck_coefficient_with_scattering_by_density_of_states_microvolt_per_K": {"300 K": [-358, -171, -41, null], "600 K": [-445, -251, -85, null], "900 K": [-496, -300, -122, null]}, "seebeck_coefficient_by_axis_microvolt_per_K": {"best conducting": {"300 K": [-403, -212, -67, null], "600 K": [-494, -298, -126, null], "900 K": [-550, -354, -172, null]}, "second": {"300 K": [-403, -212, -67, null], "600 K": [-493, -297, -124, null], "900 K": [-547, -350, -167, null]}, "third": {"300 K": [-403, -212, -67, null], "600 K": [-493, -298, -124, null], "900 K": [-547, -350, -166, null]}}, "conductivity_over_relaxation_time_1e18_per_ohm_m_s": {"300 K": [0.056, 0.56, 5.3, null], "600 K": [0.054, 0.54, 5.2, null], "900 K": [0.052, 0.52, 5.0, null]}, "conductivity_over_relaxation_time_by_axis_1e18_per_ohm_m_s": {"best conducting": {"300 K": [0.059, 0.59, 5.6, null], "600 K": [0.058, 0.57, 5.5, null], "900 K": [0.056, 0.56, 5.4, null]}, "second": {"300 K": [0.055, 0.54, 5.2, null], "600 K": [0.053, 0.53, 5.0, null], "900 K": [0.051, 0.51, 4.9, null]}, "third": {"300 K": [0.053, 0.53, 5.1, null], "600 K": [0.052, 0.51, 4.9, null], "900 K": [0.05, 0.5, 4.8, null]}}, "fermi_level_above_the_conduction_band_bottom_eV": {"300 K": [-0.06, 0.01, 0.15, null], "600 K": [-0.17, -0.04, 0.13, null], "900 K": [-0.3, -0.12, 0.11, null]}, "conductivity_mass_in_electron_masses": {"300 K": [0.5, 0.51, 0.53, null], "600 K": [0.52, 0.52, 0.55, null], "900 K": [0.54, 0.54, 0.56, null]}, "seebeck_mass_in_electron_masses": {"300 K": [0.49, 0.5, 0.5, null], "600 K": [0.5, 0.5, 0.51, null], "900 K": [0.51, 0.51, 0.52, null]}, "highest_power_factor_over_relaxation_time_1e10_W_per_m_K2_s": {"300 K": 2.9, "600 K": 8.0, "900 K": 15}, "doping_at_that_power_factor_per_cm3": {"300 K": 3e+19, "600 K": 9e+19, "900 K": 2e+20}, "seebeck_coefficient_at_that_power_factor_microvolt_per_K": {"300 K": -134, "600 K": -129, "900 K": -128}, "gap_of_these_bands_eV": 8.54}, "structure": {"cell": {"a": 5.999, "b": 11.65, "c": 8.116, "beta": 93.58}, "sites": [["Cs", "8f", 0.239, 0.0919, 0.4305], ["Li", "8f", 0.2466, 0.2005, 0.8613], ["F", "4e", 0, 0.3219, 0.25], ["F", "4e", 0, 0.8637, 0.25], ["F", "8f", 0.2264, 0.356, 0.9231]], "relaxed_in": "r²SCAN", "starting_structure": "a measured one from the Crystallography Open Database"}, "ground_state": {"method": "r²SCAN", "program": "dft", "energy_above_hull_meV_per_atom": 0, "magnetic_order": "none"}, "notes_on_the_results": {"notes": ["The bands are r²SCAN's, corrected by a fit to HSE06's own levels at 38 k-points. Near the edges the fit misses a point that is left out of it by about 2 meV, on average.", "The bands have a gap of 8.54 eV, against a gap of 7.39 eV in r²SCAN with spin–orbit coupling.", "Within 0.3 eV of their bottom, the conduction bands have minima at Γ (one valley).", "The sums count the calculated bands' states within 1.2 eV of the band edges, with BoltzTraP2's limit on the Fermi function's argument (fd._FD_XMAX) set to 60. For the second set, our script finds the mean squared velocity at each energy in bins of 0.005 meV, on up to eight randomly shifted k-meshes.", "BoltzTraP2 interpolated the bands from 710 k-points that symmetry leaves distinct, and misses further points near the edges by about 1 meV. The crystal's lattice planes lie up to 8.1 Å apart, so each k-point near a band edge was put on a line of 16 across the zone, at right angles to those planes. As a check, the sums were repeated with lines of half as many, and with a Fourier series that is smoother from one line to the next, each time with other random shifts. That changes the given tables of Seebeck coefficients and conductivities by 3% or less, with a coefficient's size taken as at least 86 μV/K and at most 500.", "A null Seebeck coefficient at one doping is where the Fermi level would lie over 0.5 eV beyond the gap, which wasn't calculated."]}, "run_times": {"this_property": ["r²SCAN+SOC single point with band energies, 5 runs (16 atoms, 45 k-points): from 10 s (bands at 8 k-points) to 31 s (bands at 94 k-points) on 16 vCPUs (AMD EPYC), summing to 1.7 min.", "Gaussian-process model of a hybrid's correction to the bands, 3 runs: 1 s each on 4 vCPUs (AMD EPYC), summing to 3 s.", "HSE06+SOC single point with band energies, 2 runs (16 atoms, 18 k-points, light settings): 70 s (bands at 12 k-points) and 1.7 min (bands at 18 k-points) on 16 vCPUs (AMD EPYC).", "r²SCAN+SOC single point with band energies, 5 runs (16 atoms, 45 k-points): from 39 s to 4.0 min (both of those: bands at 110 k-points) on 16 vCPUs (Intel Xeon), summing to 8.4 min.", "BoltzTraP2, band interpolation and Boltzmann transport, 3 runs (16 atoms, 24 bands): from 66 s to 72 s (both of those: 710 irreducible k-points) on 4 vCPUs (AMD EPYC), summing to 3.4 min.", "BoltzTraP2, band interpolation and search for valleys (16 atoms, 24 bands, 169 irreducible k-points): 4 s on 4 vCPUs (AMD EPYC).", "Together these used 3.7 vCPU-hours."]}}